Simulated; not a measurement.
{"subject": "A step of wet etching: the Ge–Si bond of GeH₂(OH)–SiH₃, attacked in water by NH₂O⁻, with 3 further water molecules", "context": "The cluster is a free molecule that stands for one site of SiGe, with no lattice to hold it. The etchant is met in alkalis with hydroxylamine. Clusters and etchants are crossed systematically, so this needn't be a workable etch, and one step's rate isn't a film's etch rate.", "cluster_smiles": "[OH][GeH2:1][SiH3:2]", "etchant_smiles": "[O-:3]N", "numbered_atoms": "1 is the centre, 2 leaves it, and 3 or an atom like it attacks. Protons on N, O, S and halogens are free to move, so the names are of the starting forms.", "total_charge": -1, "method": {"search": "A learned potential (OrbMol-v2), with a correction for the solvent that we fitted to DFT, searched at random for the complexes, intermediates and saddles, with protons passing directly or by way of the other molecules. It kept only paths on which the named etchant breaks the named bond, though a water may bind the centre too, and which leave the cluster's other bonds whole. So an attack by another of the molecules, on another bond or on a capping group may be faster. Most of that search ran on a quicker network that we taught to copy the potential, which then refined the lowest. All structures are closed shells, so no path by way of radicals, or of the solid's own electrons and holes, was searched.", "structures_and_vibrations": "B3LYP-D4 in PySCF, in a C-PCM continuum of water with SMD's radii (but at least 2 Å for metals), then converged the lowest candidates, followed each saddle downhill to both its ends by relaxations in short steps, and gave the vibrations, by differences of its forces. Its basis is def2-SVP on H to F, and def2-TZVP on heavier atoms without the main groups' f functions, with diffuse functions on N, chalcogens and halogens. Every structure, vibration and energy here is from DFT or beyond. ", "energies": "Final energies are single points by PySCF, in the def2-TZVPD basis with density fitting, in SMD's continuum of water at 25 °C, with SMD18's radii for Br and I and at least 2 Å for each metal. Elements past Kr have def2's scalar-relativistic core potentials, and there is no other relativity, no spin–orbit coupling and no counterpoise correction. The second continuum is C-PCM, with 1.2 times the van der Waals radii (1.32 Å for H, and at least 2.4 Å for metals) and no surface tensions. The values in a vacuum are on the same structures. There most ions with two or more negative charges don't bind their last electrons, which only the basis holds in. CCSD(T) is a composite estimate of its basis limit in a vacuum, with ωB97M-V's solvation energy added: Hartree–Fock in quadruple zeta, MP2's correlation extrapolated from triple and quadruple zeta (both by PySCF), and Psi4's DLPNO-CCSD(T) less its local MP2 in triple zeta, with its normal cut-offs, but for a tight one on pairs and looser ones on triples. The bases are jun-cc-pV(n+d)Z for H, B to F and Al to Cl, cc-pwCVnZ for the d block, and aug-cc-pwCVnZ less its highest diffuse shell for the heavier p block, with core potentials from Cu on. The d block's outer cores and the heavier p block's d shells are correlated, and other cores are frozen. On 14 small reactions of ours, the local approximation was 0.014 eV (0.6% of their mean size) from canonical CCSD(T) on average, and at most 0.04 eV (3%), and bound every complex a little too weakly.", "charges_and_bond_orders": "Charges, Wiberg's bond orders (both in intrinsic atomic orbitals) and frontier levels are ωB97M-V's in SMD. Atoms are numbered by their lines in that point's own structure, and angles are in degrees.", "free_energies": "A free energy adds to each method's energy the zero-point and thermal terms of a rigid rotor and harmonic oscillator, with Grimme's free-rotor entropy for soft modes, at 1 mol/L. Each state is the lowest arrangement that was found for it, with no symmetry number or entropy of conformers, so values are for one bond. Changes of conformer and of hydrogen bonds, the moves of protons away from an intermediate's centre or within the reactants' and products' complexes, and a metal's uptake of water are all taken to be fast.", "barriers_and_rates": "The barrier is the largest rise in free energy along the path, from the separate reactants, their complex, or any intermediate that is reached before that rise's top. B3LYP-D4, with estimated thermal terms, judges which minima off the path are so reached. But where such a minimum seemed deep enough to raise the barrier, and its way in lay within about 30 kJ/mol of that top, ωB97M-V at 25 °C settles it for all methods. Every method's barrier is along the path that is lowest by ωB97M-V, which needn't be its own lowest. Rates are Eyring's, with no tunnelling or recrossing. The continuum is that of pure water at 25 °C at every temperature, which is a rough stand-in for a hot or concentrated bath, and its own entropy is counted in the energy. Bringing molecules together costs a gas's entropy here, so a barrier from the separate reactants probably grows too fast with temperature, by roughly 15 kJ/mol in 100 K, and these rates give no reliable activation energy."}, "known_errors": "These calculations missed their check against measurements, in every method. On 31 measured rates of molecules in water, ωB97M-V's barriers are 13 kJ/mol (17%) off on average, which is over a hundredfold in rate. It orders 49 of 53 clearly different pairs of molecules' rates rightly, but its differences are about as far off as the measured ones are large. Against 19 etch rates of Si, Ge and their compounds, each taken as one site's barrier, it's 27 kJ/mol (30%) off, and orders only 16 of 21 clear pairs rightly, so it doesn't predict selectivities. Its 22 activation energies are 30 kJ/mol (51%) too low on average. No molecule tested an oxidation, fluoride's attack on Si, or any bond of Si or Ge but Si–O, and nothing tested HfO₂, ZrO₂, a low-k film or any III–V compound but AlN. For bonds of Ge, ωB97M-V rightly makes SiGe slower than Si in TMAH, but with a barrier 40 kJ/mol (46%) too high. That of Ge in H₂O₂ is 57 (83%) too high, which wrongly makes it slower than Si there, though it really etches far faster. In our own tests, three new searches in place of the one, with an earlier and less thorough way of following them up, moved 102 barriers by 4 kJ/mol (6%) on average, 13 of them by over 10, and by at most 26. Converging and vibrating the structures again in a triple-zeta basis on every atom moved 21 smaller cases' barriers by 1.2 kJ/mol (1.4%) on average, and by at most 4. The forces leave out the grid's response. Adding it, on a finer grid, moved 34 structures' free energies by 0.3 kJ/mol on average (0.4% of a typical barrier), and by at most 3.", "separate_reactants": {"about": "The zero of every level is the cluster alone at 1 mol/L, and the etchant together with its waters at 1 mol/L, each in the continuum. The etchant's waters are arranged as in a further search, for forms with fewer hydrogen bonds, whose softer vibrations lower the free energy. ", "cluster": {"centre": "Ge2", "centre's_charge": 0.67, "centre's_neighbours": [{"atoms": "Ge2–Si3", "group": "SiH₃, which leaves", "length_ang": 2.39, "bond_order": 0.98, "charge": 0.43}, {"atoms": "Ge2–O1", "group": "OH", "length_ang": 1.836, "bond_order": 0.74, "charge": -0.9, "hydrogen_bonds_accepted": 0, "angle_from_the_leaving_atom": 104}, {"atoms": "Ge2–H5", "group": "H", "length_ang": 1.544, "bond_order": 0.93, "charge": -0.11, "angle_from_the_leaving_atom": 114}, {"atoms": "Ge2–H6", "group": "H", "length_ang": 1.544, "bond_order": 0.93, "charge": -0.11, "angle_from_the_leaving_atom": 114}], "highest_filled_eV": -10.157, "lowest_empty_eV": 1.017}, "etchant_with_its_waters": {"molecules": "H₂NO⁻ + 3 H₂O", "highest_filled_eV": -8.154, "imaginary_modes_counted_as_real_per_cm": ["20i"]}}, "mechanism": "associative: the centre takes a new group, and the bond breaks afterwards", "lowest_path_found": [{"point": "the reactants' complex", "molecules": "GeSiH₅O⁻ + H₃NO + 3 H₂O", "free_energy_at_25_C_kJ_per_mol": {"ωB97M-V": 18.2, "PBE0-D3(BJ)": 11.8, "r²SCAN-D4": 8.2, "LC-ωPBE-D3(BJ)": 20.2, "ωB97M-V in C-PCM": 8.6}, "energy_without_thermal_terms_by_ωB97M-V_kJ_per_mol": -52.4, "centre": "Ge2", "centre's_charge": 0.65, "centre's_neighbours": [{"atoms": "Ge2–Si3", "group": "SiH₃, which leaves", "length_ang": 2.402, "bond_order": 0.96, "charge": 0.38}, {"atoms": "Ge2–O1", "group": "O", "length_ang": 1.779, "bond_order": 0.87, "charge": -0.96, "hydrogen_bonds_accepted": 3, "angle_from_the_leaving_atom": 110}, {"atoms": "Ge2–H10", "group": "H", "length_ang": 1.554, "bond_order": 0.92, "charge": -0.13, "angle_from_the_leaving_atom": 111}, {"atoms": "Ge2–H11", "group": "H", "length_ang": 1.555, "bond_order": 0.91, "charge": -0.14, "angle_from_the_leaving_atom": 110}], "imaginary_modes_counted_as_real_per_cm": ["12i"]}, {"point": "saddle 1", "what": "Between the two ends of its descents, Ge2–O4 forms and H22 moves from O4 to O8.", "unstable_mode_per_cm": "673i", "that_mode_mostly_changes": ["O8–H22", "O4–H22"], "free_energy_at_25_C_kJ_per_mol": {"ωB97M-V": 29.7, "PBE0-D3(BJ)": 29.7, "r²SCAN-D4": 24.9, "LC-ωPBE-D3(BJ)": 33.1, "ωB97M-V in C-PCM": 28.8}, "energy_without_thermal_terms_by_ωB97M-V_kJ_per_mol": -31.6, "centre": "Ge2", "centre's_charge": 0.64, "centre's_neighbours": [{"atoms": "Ge2–Si3", "group": "SiH₃, which leaves", "length_ang": 2.377, "bond_order": 0.98, "charge": 0.43}, {"atoms": "Ge2–O1", "group": "OH", "length_ang": 1.889, "bond_order": 0.63, "charge": -0.94, "hydrogen_bonds_accepted": 0, "angle_from_the_leaving_atom": 101}, {"atoms": "Ge2–O4", "group": "OH(N)", "length_ang": 2.468, "bond_order": 0.18, "charge": -0.58, "hydrogen_bonds_accepted": 0, "angle_from_the_leaving_atom": 77}, {"atoms": "Ge2–H10", "group": "H", "length_ang": 1.544, "bond_order": 0.92, "charge": -0.12, "angle_from_the_leaving_atom": 118}, {"atoms": "Ge2–H11", "group": "H", "length_ang": 1.54, "bond_order": 0.93, "charge": -0.12, "angle_from_the_leaving_atom": 117}], "other_changing_bonds": [{"atoms": "O4–H22", "length_ang": 1.183, "bond_order": 0.45}, {"atoms": "O8–H22", "length_ang": 1.245, "bond_order": 0.41}]}, {"point": "intermediate 1", "what": "an adduct", "molecules": "GeSiH₈NO₂⁻ + 3 H₂O", "free_energy_at_25_C_kJ_per_mol": {"ωB97M-V": 13.4, "PBE0-D3(BJ)": 15.1, "r²SCAN-D4": 10.6, "LC-ωPBE-D3(BJ)": 19.4, "ωB97M-V in C-PCM": 14.2}, "energy_without_thermal_terms_by_ωB97M-V_kJ_per_mol": -53.7, "centre": "Ge2", "centre's_charge": 0.66, "centre's_neighbours": [{"atoms": "Ge2–Si3", "group": "SiH₃, which leaves", "length_ang": 2.392, "bond_order": 0.96, "charge": 0.38}, {"atoms": "Ge2–O1", "group": "OH", "length_ang": 1.951, "bond_order": 0.54, "charge": -0.98, "hydrogen_bonds_accepted": 0, "angle_from_the_leaving_atom": 98}, {"atoms": "Ge2–O4", "group": "O(N)", "length_ang": 2.173, "bond_order": 0.33, "charge": -0.6, "hydrogen_bonds_accepted": 2, "angle_from_the_leaving_atom": 87}, {"atoms": "Ge2–H10", "group": "H", "length_ang": 1.548, "bond_order": 0.91, "charge": -0.13, "angle_from_the_leaving_atom": 119}, {"atoms": "Ge2–H11", "group": "H", "length_ang": 1.541, "bond_order": 0.92, "charge": -0.12, "angle_from_the_leaving_atom": 120}]}, {"point": "saddle 2", "what": "Between the two ends of its descents, Ge2–Si3 breaks.", "unstable_mode_per_cm": "49i", "that_mode_mostly_changes": ["Ge2–Si3"], "free_energy_at_25_C_kJ_per_mol": {"ωB97M-V": 88.1, "PBE0-D3(BJ)": 91.8, "r²SCAN-D4": 91.8, "LC-ωPBE-D3(BJ)": 105.5, "ωB97M-V in C-PCM": 80.1}, "energy_without_thermal_terms_by_ωB97M-V_kJ_per_mol": 20.3, "centre": "Ge2", "centre's_charge": 1.11, "centre's_neighbours": [{"atoms": "Ge2–Si3", "group": "SiH₃, which leaves", "length_ang": 3.411, "bond_order": 0.15, "charge": -0.28}, {"atoms": "Ge2–O1", "group": "OH", "length_ang": 1.824, "bond_order": 0.7, "charge": -0.85, "hydrogen_bonds_accepted": 1, "angle_from_the_leaving_atom": 75}, {"atoms": "Ge2–O4", "group": "O(N)", "length_ang": 1.84, "bond_order": 0.68, "charge": -0.63, "hydrogen_bonds_accepted": 0, "angle_from_the_leaving_atom": 174}, {"atoms": "Ge2–H10", "group": "H", "length_ang": 1.53, "bond_order": 0.91, "charge": -0.09, "angle_from_the_leaving_atom": 78}, {"atoms": "Ge2–H11", "group": "H", "length_ang": 1.526, "bond_order": 0.9, "charge": -0.11, "angle_from_the_leaving_atom": 79}]}, {"point": "intermediate 2", "what": "an intermediate with the bond broken and a new group on the centre", "molecules": "GeH₅NO₂ + SiH₃⁻ + 3 H₂O", "free_energy_at_25_C_kJ_per_mol": {"ωB97M-V": 76.9, "PBE0-D3(BJ)": 77.6, "r²SCAN-D4": 75.9, "LC-ωPBE-D3(BJ)": 93.0, "ωB97M-V in C-PCM": 72.4}, "energy_without_thermal_terms_by_ωB97M-V_kJ_per_mol": 10.6, "centre": "Ge2", "centre's_charge": 1.17, "centre's_neighbours": [{"atoms": "Ge2–Si3", "group": "SiH₃, which leaves", "length_ang": 4.393, "bond_order": 0, "charge": -0.28}, {"atoms": "Ge2–O1", "group": "OH", "length_ang": 1.799, "bond_order": 0.77, "charge": -0.86, "hydrogen_bonds_accepted": 1, "angle_from_the_leaving_atom": 44}, {"atoms": "Ge2–O4", "group": "O(N)", "length_ang": 1.829, "bond_order": 0.7, "charge": -0.63, "hydrogen_bonds_accepted": 0, "angle_from_the_leaving_atom": 123}, {"atoms": "Ge2–H10", "group": "H", "length_ang": 1.527, "bond_order": 0.93, "charge": -0.09, "angle_from_the_leaving_atom": 131}, {"atoms": "Ge2–H11", "group": "H", "length_ang": 1.53, "bond_order": 0.91, "charge": -0.11, "angle_from_the_leaving_atom": 66}]}, {"point": "saddle 3", "what": "Between the two ends of its descents, H9 moves from O1 to Si3.", "unstable_mode_per_cm": "1131i", "that_mode_mostly_changes": ["O1–H9", "Si3–H9"], "free_energy_at_25_C_kJ_per_mol": {"ωB97M-V": 89.2, "PBE0-D3(BJ)": 88.2, "r²SCAN-D4": 77.7, "LC-ωPBE-D3(BJ)": 102.6, "ωB97M-V in C-PCM": 82.5}, "energy_without_thermal_terms_by_ωB97M-V_kJ_per_mol": 34.1, "centre": "Ge2", "centre's_charge": 1.14, "centre's_neighbours": [{"atoms": "Ge2–Si3", "group": "SiH₃, which leaves", "length_ang": 4.157, "bond_order": 0, "charge": -0.03}, {"atoms": "Ge2–O1", "group": "OH", "length_ang": 1.778, "bond_order": 0.83, "charge": -0.89, "hydrogen_bonds_accepted": 2, "angle_from_the_leaving_atom": 42}, {"atoms": "Ge2–O4", "group": "O(N)", "length_ang": 1.839, "bond_order": 0.68, "charge": -0.63, "hydrogen_bonds_accepted": 0, "angle_from_the_leaving_atom": 113}, {"atoms": "Ge2–H10", "group": "H", "length_ang": 1.534, "bond_order": 0.92, "charge": -0.11, "angle_from_the_leaving_atom": 70}, {"atoms": "Ge2–H11", "group": "H", "length_ang": 1.535, "bond_order": 0.91, "charge": -0.12, "angle_from_the_leaving_atom": 137}], "other_changing_bonds": [{"atoms": "O1–H9", "length_ang": 1.215, "bond_order": 0.41}, {"atoms": "Si3–H9", "length_ang": 1.859, "bond_order": 0.53}]}, {"point": "the products' complex", "molecules": "GeH₄NO₂⁻ + SiH₄ + 3 H₂O", "free_energy_at_25_C_kJ_per_mol": {"ωB97M-V": -5.1, "PBE0-D3(BJ)": 10.3, "r²SCAN-D4": -4.2, "LC-ωPBE-D3(BJ)": 5.1, "ωB97M-V in C-PCM": -3.3}, "energy_without_thermal_terms_by_ωB97M-V_kJ_per_mol": -63.8, "centre": "Ge2", "centre's_charge": 1.12, "centre's_neighbours": [{"atoms": "Ge2–Si3", "group": "SiH₄, which leaves", "length_ang": 4.145, "bond_order": 0, "charge": 0.58}, {"atoms": "Ge2–O1", "group": "O", "length_ang": 1.743, "bond_order": 0.97, "charge": -1.04, "hydrogen_bonds_accepted": 2}, {"atoms": "Ge2–O4", "group": "O(N)", "length_ang": 1.855, "bond_order": 0.64, "charge": -0.62, "hydrogen_bonds_accepted": 0}, {"atoms": "Ge2–H10", "group": "H", "length_ang": 1.542, "bond_order": 0.89, "charge": -0.13}, {"atoms": "Ge2–H11", "group": "H", "length_ang": 1.546, "bond_order": 0.88, "charge": -0.15}], "imaginary_modes_counted_as_real_per_cm": ["11i"]}], "barrier": {"at_25_C_kJ_per_mol": {"ωB97M-V": 89.2, "PBE0-D3(BJ)": 91.8, "r²SCAN-D4": 91.8, "LC-ωPBE-D3(BJ)": 105.5, "ωB97M-V in C-PCM": 82.5}, "range_over_the_methods_kJ_per_mol": 23.0, "that_range_as_percent_of_ωB97M-V's_barrier": 26, "by_ωB97M-V_it_runs": "from the separate reactants to saddle 3", "its_parts_by_ωB97M-V_kJ_per_mol": {"energy_in_a_vacuum": -27.5, "the_continuum": 61.6, "zero_point_energy": -0.3, "thermal_enthalpy": -2.3, "minus_T_times_entropy": 57.6}, "the_same_rise_by_the_structures'_B3LYP-D4_kJ_per_mol": 95.6}, "rates": [{"celsius": 25, "barrier_by_ωB97M-V_kJ_per_mol": 89.2, "log10_of_the_rate_per_second_with_1_mol_per_L_of_etchant": {"ωB97M-V": -2.8, "PBE0-D3(BJ)": -3.3, "r²SCAN-D4": -3.3, "LC-ωPBE-D3(BJ)": -5.7, "ωB97M-V in C-PCM": -1.7}, "log10_of_the_dilute_rate_constant_from_the_separate_reactants_by_ωB97M-V_L_per_mol_s": -2.8}, {"celsius": 80, "barrier_by_ωB97M-V_kJ_per_mol": 99.8, "log10_of_the_rate_per_second_with_1_mol_per_L_of_etchant": {"ωB97M-V": -1.9, "PBE0-D3(BJ)": -2.3, "r²SCAN-D4": -2.3, "LC-ωPBE-D3(BJ)": -4.3, "ωB97M-V in C-PCM": -0.9}}], "another_path": {"mechanism": "direct: no adduct of the new group was found to lie on the path", "points": ["the reactants' complex", {"point": "held point 1", "what": "No lower saddle was found for this part, in which Ge2–O4 forms and Ge2–Si3 breaks. In its place this is the structure relaxed with Ge2–Si3 held apart, from which DFT falls to the bonded side when it's let go.", "force_left_on_that_bond_eV_per_ang": 0.06, "free_energy_at_25_C_kJ_per_mol": {"ωB97M-V": 95.4, "PBE0-D3(BJ)": 99.8, "r²SCAN-D4": 99.8, "LC-ωPBE-D3(BJ)": 115.2, "ωB97M-V in C-PCM": 93.9}, "energy_without_thermal_terms_by_ωB97M-V_kJ_per_mol": 35.2, "centre": "Ge2", "centre's_charge": 1.15, "centre's_neighbours": [{"atoms": "Ge2–Si3", "group": "SiH₃, which leaves", "length_ang": 3.908, "bond_order": 0.05, "charge": -0.35}, {"atoms": "Ge2–O1", "group": "OH", "length_ang": 1.792, "bond_order": 0.8, "charge": -0.9, "hydrogen_bonds_accepted": 0, "angle_from_the_leaving_atom": 165}, {"atoms": "Ge2–O4", "group": "O(N)", "length_ang": 1.854, "bond_order": 0.66, "charge": -0.59, "hydrogen_bonds_accepted": 1, "angle_from_the_leaving_atom": 79}, {"atoms": "Ge2–H10", "group": "H", "length_ang": 1.527, "bond_order": 0.92, "charge": -0.09, "angle_from_the_leaving_atom": 61}, {"atoms": "Ge2–H11", "group": "H", "length_ang": 1.533, "bond_order": 0.9, "charge": -0.11, "angle_from_the_leaving_atom": 81}]}, "intermediate 2", "saddle 3", "the products' complex"], "barrier_at_25_C_kJ_per_mol": {"ωB97M-V": 95.4, "PBE0-D3(BJ)": 99.8, "r²SCAN-D4": 99.8, "LC-ωPBE-D3(BJ)": 115.2, "ωB97M-V in C-PCM": 93.9}}, "net_reaction": {"about": "That bond's reaction with the neutral reagent, between separate molecules in the continuum with no explicit water, each at 1 mol/L but for water, which is pure. Against eight measured equilibria, ωB97M-V's net reactions are 28 kJ/mol (109%) too favourable for the four in which HF replaces a borate's OH, and 6 (47%) off on average for the rest.", "smiles": "NO + [OH][GeH2][SiH3] >> N[O][GeH2][OH] + [SiH4]", "free_energy_at_25_C_kJ_per_mol": {"ωB97M-V": -27.3, "PBE0-D3(BJ)": -11.9, "r²SCAN-D4": -25.4, "LC-ωPBE-D3(BJ)": -18.3, "CCSD(T)": -23.7, "ωB97M-V in C-PCM": -26.1}, "energy_without_thermal_terms_by_ωB97M-V_kJ_per_mol": -23.7}, "other_saddles_or_held_points": {"about": "These are the structures' own B3LYP-D4 energies, with no thermal terms, above the reactants' complex. None is on the paths above.", "list": [{"between": ["the reactants' complex", "an adduct"], "is_a_saddle": true, "energy_kJ_per_mol": 36.8, "changing_bonds_ang": ["Ge–O 2.75", "O–H 1.32", "O–H 1.13"]}]}, "starts_in_the_search": 8441, "series": ["Ge–SiH₃, with H or OH on the centre, in which what changes is the number of OH groups on the centre", "MH₂(OH)–M′H₃, in which what changes is the elements M and M′", "GeH₂(OH)–SiH₃ with each etchant"], "structures_ang": {"the separate cluster": ["O 0.934 -1.454 -1.025", "Ge 0.444 0.295 -0.756", "Si -0.856 0.219 1.249", "H 1.469 -1.551 -1.828", "H -0.347 0.748 -2.002", "H 1.740 1.126 -0.638", "H -2.026 -0.675 1.054", "H -1.332 1.587 1.578", "H -0.026 -0.295 2.367"], "the reactants' complex": ["O -0.012 -0.548 0.227", "Ge -1.136 -1.809 0.784", "Si -3.330 -0.868 1.050", "O 1.516 -1.087 -1.762", "N 2.182 0.129 -2.104", "O -0.960 1.727 -0.729", "O 1.293 0.883 1.938", "O 1.904 2.350 -0.391", "H 1.884 0.363 -3.057", "H -1.162 -2.972 -0.247", "H -0.634 -2.395 2.133", "H -3.829 -0.327 -0.243", "H -3.302 0.248 2.034", "H -4.305 -1.884 1.533", "H 3.176 -0.109 -2.181", "H 0.916 -0.864 -0.962", "H -0.679 0.829 -0.376", "H -0.115 2.215 -0.716", "H 0.776 0.264 1.312", "H 2.035 0.354 2.263", "H 2.006 1.566 -0.997", "H 1.774 1.935 0.491"], "saddle 1": ["O -3.002 -2.086 0.170", "Ge -1.388 -1.143 -0.102", "Si -1.034 -1.532 -2.420", "O 0.702 0.091 -0.549", "N 0.527 1.447 -0.953", "O -0.150 0.827 3.057", "O 2.664 2.603 0.432", "O 1.941 0.192 1.536", "H -3.276 -2.037 1.098", "H -1.793 0.278 0.349", "H -0.441 -1.855 0.881", "H -0.855 -0.248 -3.144", "H -2.179 -2.253 -3.041", "H 0.184 -2.361 -2.608", "H -0.419 1.729 -0.664", "H 0.647 0.553 2.513", "H -0.897 0.734 2.448", "H 0.506 1.441 -1.978", "H 2.674 1.792 0.990", "H 1.901 2.378 -0.166", "H 2.369 -0.662 1.691", "H 1.322 0.115 0.458"], "intermediate 1": ["O 1.853 1.464 -3.056", "Ge 1.033 0.766 -1.428", "Si -1.055 1.921 -1.608", "O 0.222 -0.229 0.325", "N 0.215 0.519 1.532", "O 1.093 -2.670 0.893", "O -0.240 -1.586 3.258", "O -2.194 -1.305 0.054", "H 1.940 2.427 -3.009", "H 2.104 1.305 -0.448", "H 1.150 -0.679 -1.950", "H -1.680 2.171 -0.281", "H -0.902 3.234 -2.293", "H -2.009 1.108 -2.410", "H -0.454 1.290 1.418", "H 1.136 0.970 1.616", "H 0.570 -3.268 0.339", "H 0.786 -1.748 0.635", "H -0.119 -0.734 2.746", "H 0.157 -2.235 2.646", "H -2.320 -1.825 0.860", "H -1.285 -0.898 0.160"], "saddle 2": ["O 0.884 -0.894 -0.492", "Ge 1.369 0.598 0.437", "Si 0.799 1.688 -2.744", "O 1.717 -0.158 2.078", "N 0.514 -0.462 2.805", "O -2.185 0.870 -0.947", "O -0.954 -2.795 0.206", "O -2.004 -0.526 1.486", "H 0.650 -0.544 -1.381", "H 2.752 1.103 0.020", "H 0.230 1.586 0.677", "H -0.225 2.170 -3.766", "H 1.322 3.059 -2.326", "H 1.914 1.341 -3.725", "H 0.610 -1.446 3.078", "H 0.581 0.075 3.676", "H -1.365 -3.099 -0.617", "H -2.054 0.424 -0.078", "H -1.855 -1.397 1.058", "H -0.266 -2.142 -0.077", "H -1.148 -0.383 1.969", "H -1.289 0.932 -1.338"], "intermediate 2": ["O -0.839 -0.047 1.538", "Ge -2.142 -1.016 0.762", "Si 2.150 -1.522 1.551", "O -2.777 -0.022 -0.636", "N -1.826 0.138 -1.699", "O -0.538 2.575 0.565", "O 0.915 -0.449 -1.483", "O 1.469 2.225 -1.393", "H 0.068 -0.465 1.406", "H -3.351 -1.056 1.695", "H -1.560 -2.324 0.222", "H 2.079 -3.015 1.850", "H 3.500 -1.526 0.840", "H 2.650 -1.067 2.917", "H -1.781 1.149 -1.862", "H -2.277 -0.261 -2.528", "H -0.658 1.661 0.903", "H 0.173 2.494 -0.108", "H -0.073 -0.334 -1.514", "H 1.109 -0.730 -0.556", "H 2.354 2.352 -1.019", "H 1.355 1.240 -1.453"], "saddle 3": ["O 0.129 -0.643 0.375", "Ge 0.125 -0.971 -1.373", "Si 2.397 -1.987 1.958", "O 0.788 0.494 -2.265", "N -0.118 1.609 -2.268", "O -2.282 2.013 -0.448", "O -2.389 -0.264 1.229", "O 0.278 1.993 1.165", "H 1.028 -1.181 0.991", "H 1.149 -2.052 -1.742", "H -1.317 -1.167 -1.860", "H 3.808 -1.823 1.433", "H 2.588 -1.558 3.398", "H 2.340 -3.491 2.126", "H 0.452 2.410 -1.978", "H -0.343 1.773 -3.255", "H -2.412 1.207 0.098", "H -1.581 1.768 -1.102", "H -1.455 -0.485 0.959", "H -2.925 -1.002 0.903", "H 0.292 1.045 0.885", "H -0.553 2.313 0.771"], "the products' complex": ["O -0.169 -1.298 1.192", "Ge -0.766 -1.546 -0.427", "Si 2.941 -0.252 -1.753", "O -0.159 -0.206 -1.555", "N -0.613 1.100 -1.176", "O 1.254 0.850 1.752", "O -1.971 -0.379 2.808", "O -2.450 1.654 0.926", "H 2.577 -1.223 -0.697", "H -0.160 -2.770 -1.144", "H -2.310 -1.475 -0.495", "H 2.433 -0.700 -3.072", "H 2.436 1.103 -1.429", "H 4.426 -0.184 -1.830", "H 0.237 1.627 -0.944", "H -0.969 1.521 -2.040", "H 0.677 1.598 1.541", "H 0.713 0.038 1.500", "H -1.279 -0.794 2.182", "H -2.694 -1.022 2.851", "H -2.331 0.956 1.610", "H -1.822 1.402 0.202"], "held point 1": ["O 1.258 -2.362 -0.822", "Ge -0.051 -1.200 -1.204", "Si -3.511 0.554 -1.676", "O -0.155 -0.191 0.348", "N -0.523 1.189 0.233", "O 3.573 -1.019 -0.134", "O 2.042 -0.169 1.969", "O -0.456 2.091 2.852", "H 2.123 -1.915 -0.645", "H -1.304 -2.057 -1.368", "H 0.322 -0.209 -2.313", "H -3.345 0.031 -3.107", "H -4.660 1.518 -1.995", "H -4.400 -0.598 -1.196", "H -1.438 1.208 -0.267", "H 0.160 1.635 -0.392", "H 4.281 -1.605 0.172", "H 3.150 -0.669 0.690", "H 1.217 -0.189 1.421", "H 2.139 0.756 2.238", "H 0.068 1.410 3.300", "H -0.490 1.790 1.898"]}, "run_times": ["search by a learned potential (OrbMol-v2) plus a model of solvation, 2 runs (13 to 22 atoms): 217 to 1,363 s each on 16 vCPUs (AMD EPYC).", "convergence of saddles, with the descents to their ends, by B3LYP-D4 in C-PCM water, in PySCF, 6 runs (22 atoms): 51 to 694 s each on 8 vCPUs (AMD EPYC).", "relaxation of the lowest candidates by B3LYP-D4 in C-PCM water, in PySCF, 4 runs (22 atoms): 286 to 372 s each on 8 vCPUs (AMD EPYC).", "vibrations by B3LYP-D4 in C-PCM water, in PySCF, 8 runs (22 atoms): 346 to 502 s each on 16 vCPUs (AMD EPYC).", "search by a learned potential (OrbMol-v2) plus a model of solvation, 4 runs (5 to 9 atoms): 16 to 72 s each on 4 vCPUs (AMD EPYC, Intel Xeon).", "relaxation of the lowest candidates by B3LYP-D4 in C-PCM water, in PySCF, 5 runs (5 to 13 atoms): 15 to 147 s each on 4 vCPUs (AMD EPYC, Intel Xeon).", "vibrations by B3LYP-D4 in C-PCM water, in PySCF, 5 runs (5 to 13 atoms): 13 to 181 s each on 4 vCPUs (AMD EPYC).", "def2-TZVPD single points in PySCF, in four functionals in SMD water, and in ωB97M-V also in C-PCM and a vacuum, 13 runs (5 to 22 atoms): 28 to 660 s each on 4 vCPUs (AMD EPYC, Intel Xeon)."]}